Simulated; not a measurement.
{"formula": "C14H18N4O12Zn", "space_group": "P-1", "property": "band gap under pressure", "method": {"name": "r²SCAN+rVV10, from cells of slightly less and more volume with the shape and atoms relaxed, at 0 K", "program": "dft", "known_error": "In our tests of r²SCAN on nine mostly stiff crystals without moments, the gap's dE/d ln V was on average 1.0 eV from the measured one and its dE/dP 7 meV per GPa, though a soft crystal's error per GPa can be many times that."}, "notes": ["Its molecules, chains or layers are only weakly bound to one another, so the modulus, and any slope per GPa, is rough.", "The remaining notes are on the crystal's structure and ground state.", "In a crystal of molecules, the gap in r²SCAN+rVV10 was typically 35 to 45% narrower than by G₀W₀ in our tests."], "caution": "Some of these results are doubtful; see the notes after them.", "structure": {"cell": {"a": 6.371, "b": 8.168, "c": 9.183, "alpha": 102.51, "beta": 107.51, "gamma": 95.91}, "sites": [["N", "2i", 0.06, 0.2591, 0.1124], ["N", "2i", 0.2565, 0.3486, 0.2059], ["H", "2i", 0.1031, 0.7305, 0.2977], ["H", "2i", 0.1421, 0.9556, 0.7564], ["H", "2i", 0.144, 0.1859, 0.4955], ["H", "2i", 0.2473, 0.139, 0.8567], ["H", "2i", 0.272, 0.4489, 0.8818], ["H", "2i", 0.2739, 0.0061, 0.5309], ["H", "2i", 0.2873, 0.089, 0.3686], ["H", "2i", 0.3341, 0.6996, 0.6714], ["H", "2i", 0.4529, 0.8841, 0.7686], ["Zn", "1a", 0, 0, 0], ["C", "2i", 0.0849, 0.5958, 0.2439], ["C", "2i", 0.1195, 0.5009, 0.8536], ["C", "2i", 0.1238, 0.6716, 0.92], ["C", "2i", 0.2699, 0.514, 0.2682], ["C", "2i", 0.2824, 0.1204, 0.4887], ["C", "2i", 0.3352, 0.7901, 0.0352], ["C", "2i", 0.4982, 0.3941, 0.6323], ["O", "2i", 0.1015, 0.0588, 0.8105], ["O", "2i", 0.3097, 0.8167, 0.6959], ["O", "2i", 0.3165, 0.9416, 0.0918], ["O", "2i", 0.3386, 0.4652, 0.5977], ["O", "2i", 0.492, 0.2724, 0.9339], ["O", "2i", 0.4929, 0.2285, 0.5896]], "relaxed_in": "r²SCAN+rVV10", "starting_structure": "a measured one from the Crystallography Open Database"}, "values": {"gap_slope_with_pressure_meV_per_GPa": -60.9, "gap_slope_with_log_volume_eV": 1.06, "least_direct_gap_slope_with_log_volume_eV": 0.81, "hydrostatic_bulk_modulus_GPa": 17.5}, "ground_state": {"method": "r²SCAN+rVV10", "program": "dft", "energy_above_hull_meV_per_atom": 227, "band_gap_eV": 2.48, "magnetic_order": "none"}, "notes_on_the_results": {"notes": ["With 2% less and more volume (steps of 0.02 in ln V), and the shape and atoms relaxed, the pressure changes by +0.38 and −0.32 GPa, which is a bulk modulus of 17.5 GPa. Each 1% of volume changes a by 0.15%, b by 0.31% and c by 0.64%, and the angles too.", "The r²SCAN+rVV10 gap changes by −22 meV when squeezed and by +21 meV when stretched, so dE/d ln V is 1.06 eV and dE/dP is −60.9 meV per GPa.", "The least direct gap changes by −16 meV when squeezed and by +16 meV when stretched, so its dE/d ln V is 0.81 eV and its dE/dP is −46.3 meV per GPa.", "A slope of under 1 eV in the volume is within the method's error, so even its sign is unsure.", "The remaining notes are on the crystal's structure and ground state.", "Its volume ends 7% smaller and its cell's c ends 6% shorter than in the measured structure from which it began. The calculation leaves out thermal and zero-point expansion."]}, "run_times": {"this_property": ["r²SCAN+rVV10 relaxation in a fixed cell, 11 runs (49 atoms, 96 k-points): from 15 s (1 step) to 54 s (10 steps) on 16 vCPUs (AMD EPYC), summing to 6.5 min.", "r²SCAN+rVV10 single point with band energies, 3 runs (49 atoms, 36 k-points, bands at 81 k-points): 12 to 46 s each on 16 vCPUs, summing to 79 s.", "Together these used 2.1 vCPU-hours."]}}